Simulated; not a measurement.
{"formula": "Ag2GeTe3", "space_group": "Cmc2_1", "property": "refractive index and optical absorption", "method": {"name": "r²SCAN+rVV10 by independent particles, moved to HSE06's gap, without excitons, local fields, phonons or spin–orbit coupling", "program": "dft", "known_error": "In our tests on 54 crystals with direct gaps over 1.2 eV, it missed the refractive index measured below the gap by 3% on average, while Abbe numbers were about a quarter too high, and absorption near the edge was often only half the measured."}, "notes": ["The onsets share the error of HSE06's gap. In our tests on 80 compounds of Cu or Ag, HSE06 missed the measured gap by 0.35 eV on average, and was usually too narrow.", "The remaining notes are on the crystal's structure and ground state.", "The ground state's two gaps alone don't show whether spin–orbit coupling has inverted the bands.", "r²SCAN+rVV10 puts Cu's and Ag's filled d levels too high, so such a compound's gap is typically 0.6 to 1.1 eV too narrow, and can close.", "With spin–orbit coupling a gap in r²SCAN+rVV10 is usually too narrow, unless the bands are inverted, so it needn't be nearer the real one than the gap without."], "caution": "Some of these results are doubtful; see the notes after them.", "values": {"refractive_index_at_long_wavelengths": 3.49, "electronic_permittivity": 12.2, "refractive_index_at_589_nm": 3.27, "refractive_index_at_589_nm_by_polarisation": {"along a": 3.55, "along b": 3.07, "along c": 3.22}, "birefringence_at_long_wavelengths": 0.241, "birefringence_at_589_nm": 0.478, "abbe_number": null, "onset_of_direct_absorption_at_1_per_μm_eV": 0.74, "onset_above_band_gap_eV": 0.04, "onset_of_direct_absorption_at_10_per_μm_eV": 1.32, "direct_absorption_at_589_nm_per_μm": 25, "efficiency_of_an_ideal_solar_cell_0.5_μm_thick_by_direct_absorption_percent": 22.5}, "structure": {"cell": {"a": 13.237, "b": 7.665, "c": 7.277}, "sites": [["Ag", "8b", 0.1619, 0.1603, 0], ["Ge", "4a", 0, 0.3379, 0.4751], ["Te", "4a", 0, 0.3388, 0.8473], ["Te", "8b", 0.1621, 0.1807, 0.3775]], "relaxed_in": "r²SCAN+rVV10", "starting_structure": "a calculated one from the Alexandria database"}, "ground_state": {"method": "r²SCAN+rVV10", "program": "dft", "energy_above_hull_meV_per_atom": 19, "magnetic_order": "none"}, "notes_on_the_results": {"notes": ["Every transition is moved up by 0.37 eV, which makes the least direct gap 0.72 eV, as in HSE06. That is also its band gap, to within 0.02 eV.", "The transition across r²SCAN+rVV10's least direct gap, at Γ, is allowed: its Kane energy 2|p|²/m is 4.61 eV, as a mean over polarisations (0.00 along a, 4.2 along b and 9.6 along c). That is summed over the 2 transitions within about 0.03 eV of the lowest. Another strong transition lies only 0.12 eV higher, and isn't counted.", "Some polarisation reaches 1 per μm at 0.72 eV, and at 0.86 eV all of them do, a spread of 0.13 eV. By axis, it is first reached at 0.86 eV along a, 0.73 eV along b and 0.72 eV along c.", "Up to 8 eV, the mean ε₂, smoothed, has 5 peaks, of which the lowest in energy and the most prominent are 10 at 1.5 eV, 7.3 at 2.1 eV, 9.5 at 3.1 eV and 9.4 at 3.7 eV.", "Light of 589 nm lies above the direct gap, so the index there is the real part of a complex one, which we haven't tested and which can change fast with the wavelength. The mean index doesn't rise from 656 nm to 486, where it is 3.23 and 3.07, so it has no Abbe number.", "Sunlight (AM1.5G) offers 60.6 mA/cm² above the band gap of 0.70 eV, of which a film 500 nm thick on a mirror, with no reflection at its front, absorbs 57.6. With only the radiative loss of a perfect absorber with that gap, a film's efficiency would be 22.5%. That is as uncertain as the absorption near the edge.", "The shift exceeds the gap that it corrects, so the strength of the absorption near the edge is uncertain. If p, d or f levels of Te form a band edge, spin–orbit coupling mixes them, which can shrink the spread between polarisations.", "Spin–orbit coupling, which is left out, narrows the least direct gap by 0.27 eV, and may move the onsets by as much. A solar cell's efficiency could be far from this one.", "The remaining notes are on the crystal's structure and ground state.", "Another structure of this formula, one from our own calculations in space group Cc, lies 6 meV per atom below the crystal."]}, "run_times": {"this_property": ["HSE06 single point with band energies (12 atoms, 48 k-points, bands at 4 k-points): 86 s on 16 vCPUs (AMD EPYC).", "HSE06 single point (12 atoms, 48 k-points): 3.3 min on 16 vCPUs (AMD EPYC).", "r²SCAN+rVV10 single point with independent-particle optics, 2 runs (12 atoms, 96 k-points): 68 s (1 k-point for the optics, 17 empty bands) and 19 min (65 empty bands) on 4 vCPUs (AMD EPYC).", "Together these used 2.6 vCPU-hours."]}}